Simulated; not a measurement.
{"step": "Ir(EtCp)(cod)* → Ir(cod)* + (EtCp)*", "abbreviations": {"EtCp": "ethylcyclopentadienyl, C7H9", "cod": "1,5-cyclooctadiene, C8H12"}, "face": "IrSi(011)", "about": "Part of a network of reactions for the thermal atomic layer deposition of IrSi on itself. The slab was cut from the crystal at rev-vdW-DF2's lattice (a = 5.556, b = 3.295, c = 6.265 Å), and is 7.4 Å thick, with its lowest 50% of atoms held and Si outermost. In rev-vdW-DF2 it had the lowest surface energy, by only 1 to 3%, of 38 endings of 9 low-index faces that aren't polar, each in its smallest cell, at chemical potentials midway between those of the film's equilibria with its two neighbouring solids. In rev-vdW-DF2's tests of this slab with Cl, CO and an adatom, a finer k-mesh than the energies' moved an energy of adsorption by up to 0.03 eV (1.6%), and more held layers by 0.07 eV (4.1%), where the percentages are of those energies' mean size.", "method": "Plane-wave PAW DFT in our DFT code. rev-vdW-DF2 made the structures and vibrations, from starts that learned potentials proposed, and r²SCAN+rVV10, optB88-vdW and RPBE are single points on those structures. optB88-vdW is close kin to rev-vdW-DF2, so their agreement shows little, and RPBE has no dispersion, so it binds large fragments too weakly. A star marks what is adsorbed. Each fragment is alone in its cell on a clean face, where a film that grows is crowded and rough. Energies are electronic, with no zero-point energy unless they say so. The slab is Ir48Si48, with its lowest 48 atoms held, in a cell of 1.57 nm² by 27.5 Å, with a dipole correction. Its k-mesh is 2×2 shifted for structures and 2×2 shifted for energies, which are extrapolated from a Gaussian smearing of 0.2 eV. Each energy had a search for lower electronic states. rev-vdW-DF2's also tested for a magnet, and the other methods have spin only where it found one. Wavenumbers are with the slab held still, so by the reduced mass the stretch of a bond to one of its atoms is too low, by up to about half where that atom is much the lighter. Reactants and products are each at their lowest found, and apart, from runs that aren't among those timed here. For a metal complex that any cycle doses, a whole silane, H2, O2, O3 and N2O, that is only among the forms in which it lands from the gas. Free molecules and solids were relaxed in rev-vdW-DF2 too, in cells and meshes of their own, and each method has one cutoff for them and the slab. Atoms count as bonded within 1.22 times the sum of their covalent radii plus 0.1 Å, and hollows of different stacking aren't told apart.", "search": "The learned potential PET-MAD began 32 scans, and refined the lowest, which it also tried at 24 other places. Another learned potential climbed from 32 copies of the lowest tops. A second search began from a low pose of Ir(EtCp)(cod)* that DFT had relaxed. DFT tried 2 of the lowest paths, and a lower one may exist. Moves between sites and conformers are taken to be faster than the step. One calculator jumped between all these structures, which is the likely cause of any warning on its trajectory's energy.", "known_errors": ["Against 15 barriers of small molecules on Ru, Rh, Ir and NiAl, derived from measurements (three are those of functionals that match molecular beams, one of them RPBE), the mean absolute error was 0.41 eV (46% of the mean size) in rev-vdW-DF2, 0.50 (55%) in r²SCAN+rVV10, 0.35 (39%) in optB88-vdW and 0.16 (18%) in RPBE. On average rev-vdW-DF2 put the 7 from the gas 0.56 eV (77%) too low, the 5 splittings on the surface 0.29 eV (31%) too low and the 3 recombinations 0.28 eV (22%) too high. In rev-vdW-DF2, 29 differences between them of over 0.2 eV (0.87 on average) were 58% off, and 86% had the right sign. So rev-vdW-DF2 missed our pass mark (0.2 eV and 25%, with differences under 50% off and 85% right in sign). RPBE met it. Trends between faces are barely tested. No measured case had a halogen, a precursor or a large ligand, or was on Mo or a silicide.", "In all 26 whole reactions that were checked against tabulated enthalpies (of metal halides, carbonyls and RuO₄), all four methods put the way from the gaseous precursor to the film too far uphill, by a mean 1.6 to 1.9 eV a molecule (47% to 57% of the mean size). Their spread doesn't show this error, and how it's shared among the steps is unknown.", "A random 162 steps were searched again on PET-MAD alone, about three times as hard and from another seed. In rev-vdW-DF2 its top was over 0.1 eV lower (about 14% of a typical barrier) in 24, and that much higher in 11. Only 10 of the lower ones were converged saddles that lead to the products, and those were at most 0.5 eV lower.", "As a test of the program alone, VASP made r²SCAN+rVV10 single points on the same structures for 1099 steps of smaller fragments without spin. Its barriers differed from our DFT code's by a mean 0.004 eV (0.6% of their mean size), and by at most 0.03."], "outcome": "The top is a saddle that was converged on DFT's forces, with a negative curvature along its mode. DFT relaxations from its two sides gave the structures before and after it. Those could stop at 0.05 eV/Å, so either may be a shelf and no true minimum. It's the highest point of a path of several stages, not all of which DFT followed.", "top_above_the_reactants_eV": {"r²SCAN+rVV10": 1.11, "optB88-vdW": 1.07, "RPBE": 1.42}, "top_above_the_free_molecule_eV": {"r²SCAN+rVV10": -0.54, "optB88-vdW": -0.43, "RPBE": 2.09, "signs": "differ, but only by RPBE's"}, "reaction_energy_eV": {"rev-vdW-DF2": -2.12, "r²SCAN+rVV10": -2.41, "optB88-vdW": -1.94, "RPBE": -1.92, "range": "0.49 eV, 23% of their mean size (0.47 eV without RPBE)", "signs": "agree"}, "rates": {"about": "By transition-state theory, at kT/h over the highest in free energy of the top and the two sides, with no tunnelling, diffusion or count of equivalent paths. Where two fragments meet, a constant is per site, and is to be multiplied by both coverages. The adsorbate's atoms vibrate harmonically on a rigid slab, with imaginary modes and those under 50 cm⁻¹ raised to that, which understates the entropy of what is loosely bound.", "°C": [200, 300, 400], "forward": {"rev-vdW-DF2_zero_point_change_to_the_top_eV": -0.07, "rev-vdW-DF2_prefactor_over_the_top_at_300_°C_per_s": "1.3e+12", "log10_rate_constant_per_s": {"rev-vdW-DF2": [1.2, 3.1, 4.5], "r²SCAN+rVV10": [0.9, 2.9, 4.3], "optB88-vdW": [1.4, 3.3, 4.6], "RPBE": [-2.4, 0.2, 2.0], "range": [3.8, 3.1, 2.6], "range_without_RPBE": [0.5, 0.4, 0.3]}}, "backward": {"rev-vdW-DF2_zero_point_change_to_the_top_eV": -0.02, "rev-vdW-DF2_prefactor_over_the_top_at_300_°C_per_s": "2.0e+12", "log10_rate_constant_per_s": {"rev-vdW-DF2": [-21.6, -15.6, -11.5], "r²SCAN+rVV10": [-25.1, -18.5, -13.9], "optB88-vdW": [-19.5, -13.9, -10.0], "RPBE": [-23.1, -16.9, -12.6], "range": [5.6, 4.6, 3.9], "range_without_RPBE": [5.6, 4.6, 3.9]}}, "from_the_gas": {"about": "Of an ideal gas that is trapped at every collision, and then either leaves or takes this step, on 15 sites a nm².", "collisions_per_site_and_s_at_10_Pa": [4100.0, 3700.0, 3400.0], "log10_chance_per_collision": {"rev-vdW-DF2": [-3.5, -4.0, -4.3], "r²SCAN+rVV10": [-1.0, -1.9, -2.4], "optB88-vdW": [-2.1, -2.7, -3.2], "RPBE": [-28.9, -24.9, -22.1], "range": [27.9, 23.0, 19.7], "range_without_RPBE": [2.5, 2.1, 1.9]}}}, "in_rev-vdW-DF2": {"apart": {"Ir(EtCp)(cod)*": "Ir to 1 Si", "Ir(cod)*": "Ir to 4 Ir and 2 Si", "(EtCp)*": "C to 1 Si (×2); C to 1 Ir"}, "along_the_path": {"before": {"eV_against_the_top_on_the_structures_mesh": -0.22, "parting_Ir1–C12_Å": 2.17, "bonded": "Ir to 1 Ir and 1 Si; C to 1 Si; C to 1 Ir"}, "top": {"eV_against_the_top_on_the_structures_mesh": 0.0, "parting_Ir1–C12_Å": 2.36, "bonded": "Ir to 1 Ir and 1 Si; C to 1 Si"}, "after": {"eV_against_the_top_on_the_structures_mesh": -1.9, "parting_Ir1–C12_Å": 6.04, "bonded": "Ir to 4 Ir and 2 Si; C to 1 Si"}}, "at_the_top": {"bonds_to_the_slab_Å": {"Ir1–Si(s)": [2.4], "Ir1–Ir(s)": [2.88], "C9–Si(s)": [1.97]}, "own_bonds_Å": {"C2–C6": 1.53, "C6–C9": 1.58, "C9–C10": 1.5, "Ir1–C12": 2.36, "C10–C12": 1.41, "C12–C14": 1.47, "C9–C16": 1.49, "C14–C16": 1.38, "Ir1–C18": 2.22, "Ir1–C20": 2.15, "C18–C20": 1.42, "C20–C22": 1.51, "C22–C25": 1.54, "Ir1–C28": 2.18, "C25–C28": 1.52, "Ir1–C30": 2.16, "C28–C30": 1.43, "C30–C32": 1.51, "C18–C35": 1.52, "C32–C35": 1.54}, "bader_charge_e": -0.5, "bader_charges_e": {"Ir1": 0.09, "C2": 0.01, "C6": 0.05, "C9": -0.53, "C10": -0.07, "C12": -0.12, "C14": -0.09, "C16": -0.04, "C18": -0.1, "C20": -0.07, "C22": 0.05, "C25": 0.05, "C28": -0.08, "C30": -0.06, "C32": 0.04, "C35": 0.04}, "work_function_eV": {"clean": 4.95, "with_it": 3.67}, "d_band_centre_of_the_bonded_atoms_when_clean_eV": -2.14, "largest_move_of_a_slab_atom_Å": 0.3, "wavenumbers_cm-1": "60i 32 53 65 78 80 95 114 128 137 178 200 209 217 221 248 257 269 291 319 323 348 371 396 457 474 498 520 545 559 676 680 702 735 748 777 786 801 814 819 831 837 852 858 875 880 893 923 954 968 981 984 990 994 998 1016 1048 1057 1064 1075 1101 1136 1142 1159 1166 1187 1209 1221 1248 1260 1272 1274 1283 1305 1310 1326 1345 1349 1357 1362 1403 1417 1426 1427 1435 1438 1440 1444 1450 1463 2855 2865 2895 2913 2915 2920 2928 2936 2954 2960 2966 2984 2988 2992 3000 3007 3042 3071 3083 3110 3163", "structure_Å": "Ir1 0.00 0.00 2.16; C2 -6.20 -0.93 3.09; H3 -6.66 -0.49 2.19; H4 -5.96 -0.10 3.78; H5 -6.96 -1.56 3.57; C6 -4.97 -1.75 2.74; H7 -5.26 -2.62 2.12; H8 -4.50 -2.15 3.66; C9 -3.86 -0.96 1.94; C10 -2.68 -1.88 1.82; H11 -2.80 -2.89 1.42; C12 -1.69 -1.53 2.76; H13 -1.06 -2.30 3.19; C14 -2.16 -0.29 3.41; H15 -1.74 0.15 4.30; C16 -3.34 0.11 2.83; H17 -3.90 1.01 3.10; C18 1.25 1.82 2.39; H19 1.26 2.41 1.47; C20 0.06 1.90 3.16; H21 -0.75 2.51 2.73; C22 0.09 1.83 4.68; H23 -0.94 1.85 5.06; H24 0.58 2.74 5.07; C25 0.81 0.55 5.16; H26 1.86 0.77 5.40; H27 0.35 0.20 6.10; C28 0.74 -0.57 4.13; H29 0.17 -1.44 4.46; C30 1.74 -0.82 3.14; H31 1.87 -1.85 2.80; C32 2.97 0.05 3.02; H33 3.49 -0.21 2.08; H34 3.67 -0.18 3.84; C35 2.62 1.55 2.98; H36 3.38 2.07 2.36; H37 2.70 2.01 3.98; Ir(s) -0.76 -1.26 -0.32; Si(s) 1.31 -0.06 0.14; Si(s) -4.57 -0.54 0.15"}}, "notes": ["Ir(EtCp)(cod)* is taken as it lands from the gas, with no full bond from its Ir to the slab. A form with one may be much lower, and may be the one in which it lands on another face.", "In RPBE the reactant lies above the free molecule at this structure, so that method's rates here mean little."], "run_times": ["a search for a fragment's poses with the learned potential PET-MAD (133 atoms): 1,322 s on 16 vCPUs (AMD EPYC).", "a search for a step's saddles with the learned potential PET-MAD, 3 runs (133 atoms): 3,453 to 5,690 s each on 16 vCPUs (AMD EPYC, Intel Xeon).", "rev-vdW-DF2 search for a saddle and its ends in our DFT code, with the learned potential PET-MAD choosing the steps, 3 runs (133 atoms): 1,926 to 3,850 s each on 16 vCPUs (AMD EPYC, Intel Xeon).", "rev-vdW-DF2 relaxation of a slab in our DFT code (96 atoms): 55 s on 16 vCPUs (AMD EPYC).", "rev-vdW-DF2 single point on a slab in our DFT code, with a search for lower electronic states, 3 runs (96 to 133 atoms): 26 to 356 s each on 16 vCPUs (AMD EPYC).", "r²SCAN+rVV10 single point on a slab in our DFT code, with a search for lower electronic states, 2 runs (96 to 133 atoms): 161 to 342 s each on 16 vCPUs (AMD EPYC, Intel Xeon).", "optB88-vdW single point on a slab in our DFT code, with a search for lower electronic states, 2 runs (96 to 133 atoms): 31 to 60 s each on 16 vCPUs (AMD EPYC, Intel Xeon).", "RPBE single point on a slab in our DFT code, with a search for lower electronic states, 2 runs (96 to 133 atoms): 26 to 48 s each on 16 vCPUs (AMD EPYC).", "searches for saddles and their ends with a learned potential, and not DFT (133 atoms): 39 s on one shared H100.", "rev-vdW-DF2 force constants of an adsorbate by finite differences in our DFT code, 7 runs (133 atoms): 835 to 2,333 s each on 16 vCPUs (AMD EPYC, Intel Xeon)."]}